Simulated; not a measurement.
{"formula": "Sr3ScCrO6", "space_group": "R-3c", "property": "infrared spectrum", "method": {"name": "r²SCAN+U (U = 1 eV on Cr), from the harmonic vibrations at Γ and the Born charges, with those charges from Berry phases, and with the electronic permittivity in HSE06", "program": "dft", "known_error": "In our tests of r²SCAN on 200 measured infrared and Raman lines of 41 crystals, half of the frequencies were within 1.6% and nine in ten within 7%, soft ones worst, but no intensity was compared with a measurement; none of those tests was on a magnet."}, "notes": ["In our tests HSE06's electronic permittivity was 5% below the measured one in MnO, and 7 to 25% below PBEsol+U's in four oxides.", "By symmetry, the optical modes are 4A1g + 10Eg, seen in Raman spectra alone; 6A2u + 11Eu, seen in infrared spectra alone; and 5A1u + 6A2g, seen in neither.", "The lines are at their harmonic, transverse frequencies. Stability away from Γ wasn't calculated. Intensities are areas, averaged over directions and for a mole of the formula as it's written. A relative one has the largest as 100, and is null where symmetry forbids the line. Brackets give the direction of the field that is absorbed. Only the main shares of the kinetic energy are given. A line with no motion named may still stretch bonds.", "The remaining notes are on the crystal's structure and ground state.", "In our tests on oxides, the gap in r²SCAN with a U missed measured ones by 0.5 eV on average, and was about as often too wide as too narrow.", "r²SCAN+U can choose the wrong magnetic order, or give one to a crystal that really has none."], "structure": {"cell": {"a": 9.696, "c": 10.926}, "sites": [["Sr", "18e", 0.3659, 0, 0.25], ["Sc", "6a", 0, 0, 0.25], ["Cr", "6b", 0, 0, 0], ["O", "36f", 0.0194, 0.1698, 0.3846]], "relaxed_in": "r²SCAN+U (U = 1 eV on Cr)", "starting_structure": "a calculated one from the Materials Cloud three-dimensional crystals database, as copied in the data set Massive Atomic Diversity"}, "values": {"infrared_active_lines": 17, "strongest_line_cm-1": 330, "its_intensity_km_per_mol": 3158, "total_intensity_km_per_mol": 7848, "highest_polar_longitudinal_frequency_cm-1": 640, "lines": [{"frequency_cm-1": 117, "symmetry": "A2g", "relative_intensity": null, "raman_active": false, "kinetic_energy": "Sr 98%"}, {"frequency_cm-1": 123, "symmetry": "Eg", "relative_intensity": null, "raman_active": true, "kinetic_energy": "Sr 95%"}, {"frequency_cm-1": 127, "symmetry": "A2u (∥ c)", "relative_intensity": 0, "raman_active": false, "kinetic_energy": "Sr 98%"}, {"frequency_cm-1": 129, "symmetry": "Eu (⊥ c)", "relative_intensity": 0, "raman_active": false, "kinetic_energy": "Sr 99%"}, {"frequency_cm-1": 130, "symmetry": "A1g", "relative_intensity": null, "raman_active": true, "kinetic_energy": "Sr 100%"}, {"frequency_cm-1": 149, "symmetry": "Eg", "relative_intensity": null, "raman_active": true, "kinetic_energy": "Sr 87%"}, {"frequency_cm-1": 151, "symmetry": "A2u (∥ c)", "relative_intensity": 3, "raman_active": false, "kinetic_energy": "Sr 41%, Cr 22%, Sc 21%"}, {"frequency_cm-1": 161, "symmetry": "Eu (⊥ c)", "relative_intensity": 0, "raman_active": false, "kinetic_energy": "Sr 78%"}, {"frequency_cm-1": 164, "symmetry": "A2g", "relative_intensity": null, "raman_active": false, "kinetic_energy": "Sr 92%"}, {"frequency_cm-1": 169, "symmetry": "Eg", "relative_intensity": null, "raman_active": true, "kinetic_energy": "Sr 71%, Sc 15%"}, {"frequency_cm-1": 176, "symmetry": "A1u", "relative_intensity": null, "raman_active": false, "kinetic_energy": "Sr 96%"}, {"frequency_cm-1": 202, "symmetry": "Eu (⊥ c)", "relative_intensity": 36, "raman_active": false, "kinetic_energy": "Sr 40%, O 38%"}, {"frequency_cm-1": 207, "symmetry": "Eu (⊥ c)", "relative_intensity": 10, "raman_active": false, "kinetic_energy": "O 43%, Cr 40%, Sr 17%"}, {"frequency_cm-1": 213, "symmetry": "A2g", "relative_intensity": null, "raman_active": false, "kinetic_energy": "O 93%"}, {"frequency_cm-1": 217, "symmetry": "A1g", "relative_intensity": null, "raman_active": true, "kinetic_energy": "O 100%"}, {"frequency_cm-1": 224, "symmetry": "Eg", "relative_intensity": null, "raman_active": true, "kinetic_energy": "O 43%, Sr 40%, Sc 16%"}, {"frequency_cm-1": 234, "symmetry": "A2u (∥ c)", "relative_intensity": 0, "raman_active": false, "kinetic_energy": "O 98%"}, {"frequency_cm-1": 266, "symmetry": "A1u", "relative_intensity": null, "raman_active": false, "kinetic_energy": "O 98%"}, {"frequency_cm-1": 272, "symmetry": "Eu (⊥ c)", "relative_intensity": 1, "raman_active": false, "kinetic_energy": "Sc 61%, Cr 33%"}, {"frequency_cm-1": 276, "symmetry": "Eg", "relative_intensity": null, "raman_active": true, "kinetic_energy": "O 95%"}, {"frequency_cm-1": 306, "symmetry": "A2g", "relative_intensity": null, "raman_active": false, "kinetic_energy": "Sc 57%, O 40%"}, {"frequency_cm-1": 308, "symmetry": "A1u", "relative_intensity": null, "raman_active": false, "kinetic_energy": "Cr 66%, O 32%"}, {"frequency_cm-1": 330, "symmetry": "A2u (∥ c)", "relative_intensity": 100, "raman_active": false, "kinetic_energy": "O 55%, Sc 41%", "motion": "stretches Sc–O"}, {"frequency_cm-1": 352, "symmetry": "Eu (⊥ c)", "relative_intensity": 0, "raman_active": false, "kinetic_energy": "O 92%"}, {"frequency_cm-1": 357, "symmetry": "Eg", "relative_intensity": null, "raman_active": true, "kinetic_energy": "O 53%, Sc 45%", "motion": "stretches Sc–O"}, {"frequency_cm-1": 373, "symmetry": "Eu (⊥ c)", "relative_intensity": 0, "raman_active": false, "kinetic_energy": "O 85%"}, {"frequency_cm-1": 379, "symmetry": "Eg", "relative_intensity": null, "raman_active": true, "kinetic_energy": "O 97%"}, {"frequency_cm-1": 383, "symmetry": "Eu (⊥ c)", "relative_intensity": 0, "raman_active": false, "kinetic_energy": "O 88%"}, {"frequency_cm-1": 408, "symmetry": "Eg", "relative_intensity": null, "raman_active": true, "kinetic_energy": "O 99%"}, {"frequency_cm-1": 430, "symmetry": "A2g", "relative_intensity": null, "raman_active": false, "kinetic_energy": "O 65%, Sc 33%", "motion": "stretches Sc–O"}, {"frequency_cm-1": 432, "symmetry": "Eu (⊥ c)", "relative_intensity": 28, "raman_active": false, "kinetic_energy": "O 74%"}, {"frequency_cm-1": 442, "symmetry": "A2u (∥ c)", "relative_intensity": 0, "raman_active": false, "kinetic_energy": "Cr 43%, O 38%, Sc 19%"}, {"frequency_cm-1": 477, "symmetry": "Eu (⊥ c)", "relative_intensity": 25, "raman_active": false, "kinetic_energy": "O 70%, Cr 26%", "motion": "stretches Cr–O"}, {"frequency_cm-1": 488, "symmetry": "Eg", "relative_intensity": null, "raman_active": true, "kinetic_energy": "O 100%", "motion": "stretches Cr–O"}, {"frequency_cm-1": 496, "symmetry": "A2u (∥ c)", "relative_intensity": 6, "raman_active": false, "kinetic_energy": "O 70%, Cr 21%", "motion": "stretches Cr–O"}, {"frequency_cm-1": 510, "symmetry": "A1u", "relative_intensity": null, "raman_active": false, "kinetic_energy": "O 69%, Cr 31%", "motion": "stretches Cr–O"}, {"frequency_cm-1": 512, "symmetry": "A1g", "relative_intensity": null, "raman_active": true, "kinetic_energy": "O 100%", "motion": "stretches Sc–O"}, {"frequency_cm-1": 530, "symmetry": "Eu (⊥ c)", "relative_intensity": 37, "raman_active": false, "kinetic_energy": "O 80%, Cr 16%", "motion": "stretches Cr–O"}, {"frequency_cm-1": 532, "symmetry": "Eg", "relative_intensity": null, "raman_active": true, "kinetic_energy": "O 94%", "motion": "stretches Cr–O"}, {"frequency_cm-1": 559, "symmetry": "A1u", "relative_intensity": null, "raman_active": false, "kinetic_energy": "O 99%", "motion": "stretches Sc–O"}, {"frequency_cm-1": 600, "symmetry": "A2g", "relative_intensity": null, "raman_active": false, "kinetic_energy": "O 96%", "motion": "stretches Cr–O"}, {"frequency_cm-1": 621, "symmetry": "A1g", "relative_intensity": null, "raman_active": true, "kinetic_energy": "O 100%", "motion": "stretches Cr–O"}]}, "ground_state": {"method": "r²SCAN+U", "program": "dft", "energy_above_hull_meV_per_atom": 0, "magnetic_order": "antiferromagnetic"}, "notes_on_the_results": {"notes": ["The Born charges, as means over directions and each element's atoms, are 2.56 for Sr, 3.40 for Sc, 2.56 for Cr and −2.27 for O."]}, "run_times": {"this_property": ["r²SCAN+U finite-difference Γ-point phonons with their ground state (22 atoms, 54 k-points, spin-polarised): 13 min on 16 vCPUs (AMD EPYC).", "r²SCAN+U single point with Berry-phase polarisation, 13 runs (22 atoms, 4×4×4 k-mesh, spin-polarised): 35 s to 1.7 min each on 16 vCPUs (AMD EPYC), summing to 16 min.", "HSE06 single point (22 atoms, 3×3×3 k-mesh, spin-polarised): 34 s on 16 vCPUs (AMD EPYC).", "HSE06 DFPT permittivity and Born charges with their ground state (22 atoms, 3×3×3 k-mesh, spin-polarised): 9.3 min on 32 vCPUs (AMD EPYC).", "Together these used 13 vCPU-hours."]}}